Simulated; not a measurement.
{"subject": "Diffusion of Mg along the Σ19 (331)[1-10] symmetric tilt boundary of Cu (fcc)", "series": ["Solutes and the host's own atoms diffusing along the Σ19 (331)[1-10] symmetric tilt boundary of Cu (fcc), in which the moving element changes", "Diffusion of Mg along grain boundaries of Cu (fcc), in which the boundary changes", "Diffusion of Mg along the Σ19 (331)[1-10] symmetric tilt boundary of metals, in which the host changes"], "method": "Plane-wave PAW r²SCAN, at a cutoff of 450 eV, with no spin–orbit coupling, zero-point energy, tunnelling or entropy. The periodic cell has 224 sites and one defect, 10.1 Å from its images. Its size is fixed, as are the atoms at its second boundary, 11.7 Å away. The perfect crystal's cell has 108 sites, and meshes that are about as dense. A learned potential proposed the defect's forms and the hops between them, some of several atoms at once, within about 4.5 Å of the boundary. An optimiser of ours then relaxed on r²SCAN's forces the forms that might be lowest, and the forms and saddles of the lowest routes, aiming at 0.03 eV/Å, on 4 k-points and with a Gaussian smearing of 0.25 eV. Those runs had no spin. It passed by those of the host's hops that the potential, corrected by the case's DFT results, put about 0.3 eV or more under their route's top. Hops in which atoms pass from site to site in a ring round the cell were left out. Each relaxed hop was traced from end to end, in steps that move no atom by more than about 1 Å, so a short one may have no points but its ends and its top. No frequencies were calculated. Each energy is a single point on 24 k-points, with a search for lower electronic states, extrapolated from a smearing of 0.15 eV. There the program solves a few k-points and interpolates to the rest, and the search's trials take a coarser mesh. The other methods are such single points on r²SCAN's deciding structures, on 24 k-points, scaled to their own volume of Cu: PBEsol (360 eV, lengths × 0.9964) and RPBE (360 eV, lengths × 1.0269). Lengths, charges and moments are r²SCAN's. A route is a chain of hops that carries Mg on without end, at least partly along the named direction, and its migration barrier is its highest point over that defect's lowest form. A guest and its vacancy or extra atom travel together, within about half the cell's width, so routes on which they part are left out. Each activation energy counts from the lowest state in its own cell, so where the boundary binds the mover it can have a higher one than the crystal and still carry more. An activation energy adds the cost of forming that defect from the lowest state of Mg in the same cell, with the host's atoms taken from or given to the perfect crystal.", "known_errors": "In random cases without a gap, a second search, twice as hard and on another potential, changed the easiest direction's value by 0.03 eV on average (2% of the mean value), and by over 0.1 eV in 4 of 32, and the other direction's by 0.02 eV on average (1% of the mean value), and by over 0.1 eV in 3 of 32. In tests, mostly of metals' grain boundaries, a new search in a cell of about twice the area changed the easiest direction's value by 0.15 eV on average (8% of the mean value), and by over 0.1 eV in 7 of 12, and the other direction's by 0.13 eV on average (6% of the mean value), and by over 0.1 eV in 3 of 11. One ordered boundary or interface at 0 K isn't a real one, which is more disordered and has many routes.", "lab_check": "This sort missed its lab check, of activation energies in metals. Differences between guests in one metal were off by 0.41 eV, or 148% of their measured size. Differences between metals' self-diffusion were off by 0.50 eV, or 54% of their measured size. Most guests' measurements are of the triple product, which includes segregation, and were compared with the route's top over the guest in the perfect crystal. The median of three of our higher-energy boundaries stood for a polycrystal. Each was taken in its easiest direction, though a real polycrystal needs the harder ones too.", "clean_boundary": {"method": "r²SCAN", "crystal": "fcc", "sigma": 19, "disorientation_deg": 26.53, "energy_J_m2": 0.893, "excess_volume_A": 0.22, "work_of_separation_J_m2": 2.73, "roomiest_hole_radius_A": 2.01, "roomiest_hole_radius_in_the_bulk_A": 1.79, "repeat_in_coincidence_cells": 2, "found_by": "A search of 4,883 trials on interatomic potentials, ranked by the learned PET-MAD, varied the grains' slide, the boundary's number of atoms and its repeat, at the crystal's composition. r²SCAN relaxed the lowest candidates, and this is the lowest of those that ended soundly, or the simplest that ties with it. Another form lies within 3% of its energy."}, "doubts": ["Some of these results are doubtful; see the notes after them."], "in_the_perfect_crystal": [{"defect": "Mg on a site", "searched": {"PET-MAD": {"starts": 5, "forms": 1}, "r²SCAN": {"forms": 1}}, "forms": [{"form": "A", "Mg": {"neighbours_A": {"Cu": [2.58, 2.58, 2.58, 2.58, 2.58, 2.58, 2.58, 2.58, 2.58, 2.58, 2.58, 2.58]}, "next_atom_beyond_those_A": 3.57, "Voronoi_volume_A3": 12.2, "from_the_nearest_Cu_site_A": 0.0, "Bader_charge_e": 1.59}, "over_the_lowest_form_eV": {"r²SCAN": 0.0}}], "lowest_form_over_the_lowest_state_of_Mg_here_eV": {"r²SCAN": 0.0, "PBEsol": 0.0, "RPBE": 0.0}}, {"defect": "Mg in place of Cu, with one Cu vacancy", "searched": {"PET-MAD": {"starts": 20, "forms": 6, "paths": 9}, "r²SCAN": {"forms": 2, "paths": 2, "further_tops_looked_at": 1}}, "forms": [{"form": "A", "Mg": {"neighbours_A": {"Cu": [2.53, 2.53, 2.53, 2.53, 2.57, 2.57, 2.66, 2.66, 2.66, 2.66, 2.74]}, "next_atom_beyond_those_A": 3.36, "Voronoi_volume_A3": 13.7, "from_the_nearest_Cu_site_A": 0.22, "Bader_charge_e": 1.58}, "emptiest_Cu_site_before_it_was_emptied": {"neighbours_A": {"Cu": [2.53, 2.53, 2.53, 2.53, 2.53, 2.53, 2.53, 2.53, 2.53, 2.53, 2.53, 2.53]}, "next_atom_beyond_those_A": 3.58, "Voronoi_volume_A3": 11.4}, "nearest_atom_to_that_site_now_A": 2.31, "Mg_to_that_A": 2.31, "over_the_lowest_form_eV": {"r²SCAN": 0.0}}, {"form": "B", "Mg": {"neighbours_A": {"Cu": [2.57, 2.58, 2.58, 2.58, 2.58, 2.58, 2.58, 2.59, 2.59, 2.59, 2.59, 2.59]}, "next_atom_beyond_those_A": 3.55, "Voronoi_volume_A3": 12.2, "from_the_nearest_Cu_site_A": 0.02, "Bader_charge_e": 1.59}, "emptiest_Cu_site_before_it_was_emptied": {"neighbours_A": {"Cu": [2.53, 2.53, 2.53, 2.53, 2.53, 2.53, 2.53, 2.53, 2.53, 2.53, 2.53, 2.53]}, "next_atom_beyond_those_A": 3.58, "Voronoi_volume_A3": 11.4}, "nearest_atom_to_that_site_now_A": 2.46, "Mg_to_that_A": 4.36, "over_the_lowest_form_eV": {"r²SCAN": 0.14}}], "lowest_form_over_the_lowest_state_of_Mg_here_eV": {"r²SCAN": 1.02, "PBEsol": 1.09, "RPBE": 0.89}, "main_hops": [{"hop": 1, "between_forms": ["A", "A"], "atoms_that_move_A": [["Mg", 2.08]], "Mg_at_the_top": {"neighbours_A": {"Cu": [2.42, 2.42, 2.42, 2.42, 2.77, 2.77, 2.77, 2.77]}, "next_atom_beyond_those_A": 3.29, "Voronoi_volume_A3": 15.1, "Bader_charge_e": 1.58}, "top_over_its_two_ends_eV": {"r²SCAN": [0.35, 0.35]}, "top_over_the_lowest_form_eV": {"r²SCAN": 0.35}}, {"hop": 2, "between_forms": ["A", "B"], "atoms_that_move_A": [["Cu", 2.44]], "Cu_at_the_top": {"neighbours_A": {"Cu": [2.33, 2.34, 2.34, 2.34]}, "next_atom_beyond_those_A": 2.7, "Voronoi_volume_A3": 14.4, "Bader_charge_e": 0.04}, "top_over_its_two_ends_eV": {"r²SCAN": [0.77, 0.63]}, "top_over_the_lowest_form_eV": {"r²SCAN": 0.77}}], "lowest_route_in_any_direction": {"hops_in_a_repeat": 7, "repeat_A": 2.53, "highest_hop": 2, "migration_barrier_eV": {"r²SCAN": 0.77, "PBEsol": 0.79, "RPBE": 0.66}}}, {"defect": "Mg as an interstitial, or on a site beside an interstitial Cu atom", "not_calculated": "The learned potential put this defect's forms, and any routes that it found, over 1 eV above another's."}], "at_the_boundary": [{"defect": "Mg on a site", "searched": {"PET-MAD": {"starts": 27, "forms": 11}, "r²SCAN": {"forms": 3}}, "forms": [{"form": "A", "Mg": {"height_A": 2.28, "neighbours_A": {"Cu": [2.58, 2.58, 2.64, 2.64, 2.65, 2.65, 2.67, 2.67, 2.68, 2.68, 2.74, 2.74, 2.74]}, "next_atom_beyond_those_A": 3.62, "Voronoi_volume_A3": 13.0, "from_the_nearest_Cu_site_A": 0.07, "Bader_charge_e": 1.59}, "over_the_lowest_form_eV": {"r²SCAN": 0.0}}, {"form": "B", "Mg": {"height_A": 0.02, "neighbours_A": {"Cu": [2.44, 2.58, 2.59, 2.62, 2.62, 2.63, 2.68, 2.68, 2.79, 2.8, 2.86]}, "next_atom_beyond_those_A": 3.16, "Voronoi_volume_A3": 14.0, "from_the_nearest_Cu_site_A": 0.18, "Bader_charge_e": 1.58}, "over_the_lowest_form_eV": {"r²SCAN": 0.01}}, {"form": "C", "Mg": {"height_A": 1.44, "neighbours_A": {"Cu": [2.43, 2.54, 2.55, 2.61, 2.61, 2.69, 2.69, 2.73, 2.73, 2.76, 2.9]}, "next_atom_beyond_those_A": 3.32, "Voronoi_volume_A3": 13.9, "from_the_nearest_Cu_site_A": 0.3, "Bader_charge_e": 1.58}, "over_the_lowest_form_eV": {"r²SCAN": 0.06}}], "lowest_form_over_the_lowest_state_of_Mg_here_eV": {"r²SCAN": 0.0, "PBEsol": 0.0, "RPBE": 0.0}}, {"defect": "Mg in place of Cu, with one Cu vacancy", "searched": {"PET-MAD": {"starts": 263, "forms": 239, "paths": 424}, "r²SCAN": {"forms": 18, "paths": 17, "further_tops_looked_at": 4}}, "forms": [{"form": "A", "Mg": {"height_A": 0.69, "neighbours_A": {"Cu": [2.71, 2.71, 2.79, 2.79, 2.8, 2.81, 2.81, 2.81, 2.81, 2.84, 2.84]}, "next_atom_beyond_those_A": 3.18, "Voronoi_volume_A3": 16.5, "from_the_nearest_Cu_site_A": 1.2, "Bader_charge_e": 1.59}, "emptiest_Cu_site_before_it_was_emptied": {"height_A": 0.04, "neighbours_A": {"Cu": [2.39, 2.48, 2.51, 2.51, 2.51, 2.51, 2.53, 2.53, 2.73, 2.73, 2.73]}, "next_atom_beyond_those_A": 3.34, "Voronoi_volume_A3": 12.4}, "nearest_atom_to_that_site_now_A": 1.25, "Mg_to_that_A": 1.25, "over_the_lowest_form_eV": {"r²SCAN": 0.0}}, {"form": "B", "Mg": {"height_A": 0.01, "neighbours_A": {"Cu": [2.58, 2.58, 2.63, 2.64, 2.65, 2.7, 2.8, 2.82, 3.04, 3.04, 3.09, 3.15, 3.21]}, "next_atom_beyond_those_A": 3.29, "Voronoi_volume_A3": 15.6, "from_the_nearest_Cu_site_A": 1.11, "Bader_charge_e": 1.59}, "emptiest_Cu_site_before_it_was_emptied": {"height_A": 1.1, "neighbours_A": {"Cu": [2.42, 2.42, 2.44, 2.44, 2.47, 2.47, 2.48, 2.51, 2.51, 2.53, 2.53]}, "next_atom_beyond_those_A": 3.27, "Voronoi_volume_A3": 11.2}, "nearest_atom_to_that_site_now_A": 1.39, "Mg_to_that_A": 1.39, "over_the_lowest_form_eV": {"r²SCAN": 0.61}}, {"form": "C", "Mg": {"height_A": 1.48, "neighbours_A": {"Cu": [2.43, 2.5, 2.59, 2.63, 2.66, 2.74, 2.84, 2.84, 2.87, 2.94, 3.0]}, "next_atom_beyond_those_A": 3.29, "Voronoi_volume_A3": 15.5, "from_the_nearest_Cu_site_A": 0.44, "Bader_charge_e": 1.58}, "emptiest_Cu_site_before_it_was_emptied": {"height_A": 1.73, "neighbours_A": {"Cu": [2.39, 2.47, 2.47, 2.5, 2.53, 2.53, 2.53, 2.53, 2.56, 2.56]}, "next_atom_beyond_those_A": 3.12, "Voronoi_volume_A3": 12.4}, "nearest_atom_to_that_site_now_A": 2.19, "Mg_to_that_A": 2.19, "over_the_lowest_form_eV": {"r²SCAN": 0.77}}, {"form": "D", "Mg": {"height_A": 1.52, "neighbours_A": {"Cu": [2.43, 2.51, 2.55, 2.64, 2.66, 2.67, 2.68, 2.7, 2.71, 2.85, 2.96]}, "next_atom_beyond_those_A": 3.26, "Voronoi_volume_A3": 14.0, "from_the_nearest_Cu_site_A": 0.21, "Bader_charge_e": 1.57}, "emptiest_Cu_site_before_it_was_emptied": {"height_A": 1.73, "neighbours_A": {"Cu": [2.39, 2.47, 2.47, 2.5, 2.53, 2.53, 2.53, 2.53, 2.56, 2.56]}, "next_atom_beyond_those_A": 3.12, "Voronoi_volume_A3": 12.4}, "nearest_atom_to_that_site_now_A": 1.28, "Mg_to_that_A": 2.53, "host_atoms_well_off_their_sites": 1, "over_the_lowest_form_eV": {"r²SCAN": 0.93}}, {"form": "E", "Mg": {"height_A": 0.88, "neighbours_A": {"Cu": [2.45, 2.45, 2.54, 2.54, 2.58, 2.59, 2.59, 2.7, 2.7]}, "next_atom_beyond_those_A": 3.21, "Voronoi_volume_A3": 14.3, "from_the_nearest_Cu_site_A": 0.33, "Bader_charge_e": 1.57}, "emptiest_Cu_site_before_it_was_emptied": {"height_A": 0.04, "neighbours_A": {"Cu": [2.39, 2.48, 2.51, 2.51, 2.51, 2.51, 2.53, 2.53, 2.73, 2.73, 2.73]}, "next_atom_beyond_those_A": 3.34, "Voronoi_volume_A3": 12.4}, "nearest_atom_to_that_site_now_A": 2.06, "Mg_to_that_A": 2.16, "over_the_lowest_form_eV": {"r²SCAN": 1.01}}, {"form": "F", "Mg": {"height_A": 0.81, "neighbours_A": {"Cu": [2.46, 2.47, 2.48, 2.48, 2.57, 2.58, 2.58, 2.61, 2.7, 2.72, 2.91, 3.14]}, "next_atom_beyond_those_A": 3.56, "Voronoi_volume_A3": 13.0, "from_the_nearest_Cu_site_A": 0.18, "Bader_charge_e": 1.57}, "emptiest_Cu_site_before_it_was_emptied": {"height_A": 0.04, "neighbours_A": {"Cu": [2.39, 2.48, 2.51, 2.51, 2.51, 2.51, 2.53, 2.53, 2.73, 2.73, 2.73]}, "next_atom_beyond_those_A": 3.34, "Voronoi_volume_A3": 12.4}, "nearest_atom_to_that_site_now_A": 2.04, "Mg_to_that_A": 3.61, "over_the_lowest_form_eV": {"r²SCAN": 1.22}}], "main_hops": [{"hop": 1, "between_forms": ["C", "C"], "atoms_that_move_A": [["Mg", 1.82]], "Mg_at_the_top": {"height_A": 1.39, "neighbours_A": {"Cu": [2.43, 2.53, 2.56, 2.57, 2.57]}, "next_atom_beyond_those_A": 3.01, "Voronoi_volume_A3": 16.5, "Bader_charge_e": 1.57}, "top_over_its_two_ends_eV": {"r²SCAN": [0.1, 0.1]}, "top_over_the_lowest_form_eV": {"r²SCAN": 0.87}}, {"hop": 2, "between_forms": ["D", "C"], "atoms_that_move_A": [["Cu", 1.1]], "Cu_at_the_top": {"height_A": 0.59, "neighbours_A": {"Cu": [2.59, 2.63, 2.64, 2.68, 2.7, 2.71, 2.77, 2.78, 2.78, 3.05, 3.2], "Mg": [2.85]}, "next_atom_beyond_those_A": 3.46, "Voronoi_volume_A3": 15.8, "Bader_charge_e": 0.03}, "top": "Its higher end, as no barrier was found between the two.", "top_over_its_two_ends_eV": {"r²SCAN": [0.0, 0.15]}, "top_over_the_lowest_form_eV": {"r²SCAN": 0.93}}, {"hop": 3, "between_forms": ["D", "A"], "atoms_that_move_A": [["Cu", 2.29], ["Cu", 1.31], ["Mg", 1.0]], "Mg_at_the_top": {"height_A": 1.33, "neighbours_A": {"Cu": [2.48, 2.54, 2.58, 2.6, 2.65, 2.66, 2.84, 2.84, 2.85, 2.86, 2.89, 3.08]}, "next_atom_beyond_those_A": 3.19, "Voronoi_volume_A3": 14.5, "Bader_charge_e": 1.58}, "top_over_its_two_ends_eV": {"r²SCAN": [0.06, 0.99]}, "top_over_the_lowest_form_eV": {"r²SCAN": 0.99}}, {"hop": 4, "between_forms": ["one that isn't listed", "one that isn't listed"], "atoms_that_move_A": [["Cu", 2.56], ["Cu", 1.29], ["Cu", 1.26], ["Cu", 1.23], ["Mg", 1.16]], "Mg_at_the_top": {"height_A": 1.34, "neighbours_A": {"Cu": [2.49, 2.55, 2.56, 2.56, 2.67, 2.68, 2.77, 2.83, 2.94, 2.95, 3.11]}, "next_atom_beyond_those_A": 3.2, "Voronoi_volume_A3": 14.9, "Bader_charge_e": 1.57}, "top_over_the_lowest_form_eV": {"r²SCAN": 1.33}}, {"hop": 5, "between_forms": ["B", "one that isn't listed"], "atoms_that_move_A": [["Cu", 2.25], ["Cu", 1.45], ["Mg", 1.02]], "Mg_at_the_top": {"height_A": 0.72, "neighbours_A": {"Cu": [2.47, 2.51, 2.54, 2.55, 2.56, 2.57, 2.62, 2.65, 2.69, 2.77, 3.01, 3.13, 3.23]}, "next_atom_beyond_those_A": 3.57, "Voronoi_volume_A3": 13.2, "Bader_charge_e": 1.58}, "top_over_the_lowest_form_eV": {"r²SCAN": 1.35}}, {"hop": 6, "between_forms": ["F", "B"], "atoms_that_move_A": [["Cu", 2.09], ["Mg", 1.01]], "Mg_at_the_top": {"height_A": 0.68, "neighbours_A": {"Cu": [2.47, 2.48, 2.49, 2.5, 2.58, 2.63, 2.66, 2.72, 2.74, 2.78, 2.85, 3.05]}, "next_atom_beyond_those_A": 3.41, "Voronoi_volume_A3": 13.3, "Bader_charge_e": 1.57}, "top_over_its_two_ends_eV": {"r²SCAN": [0.13, 0.75]}, "top_over_the_lowest_form_eV": {"r²SCAN": 1.35}}, {"hop": 7, "between_forms": ["F", "E"], "atoms_that_move_A": [["Cu", 2.37]], "Cu_at_the_top": {"height_A": 0.07, "neighbours_A": {"Cu": [2.38, 2.39, 2.4, 2.52, 2.55, 2.83], "Mg": [2.65]}, "next_atom_beyond_those_A": 3.02, "Voronoi_volume_A3": 14.9, "Bader_charge_e": -0.05}, "top_over_its_two_ends_eV": {"r²SCAN": [0.16, 0.37]}, "top_over_the_lowest_form_eV": {"r²SCAN": 1.38}}], "lowest_route_along_[1-10]": {"hops_in_a_repeat": 5, "repeat_A": {"[1-10]": 2.53, "[11-6]": 0.0}, "highest_hop": 3, "migration_barrier_eV": {"r²SCAN": 0.99, "PBEsol": 1.03, "RPBE": 0.83}}, "lowest_route_along_[11-6]": {"highest_hop": 7, "migration_barrier_eV": {"r²SCAN": 1.38, "PBEsol": 1.45, "RPBE": 1.17}}}, {"defect": "Mg as an interstitial, or on a site beside an interstitial Cu atom", "searched": {"PET-MAD": {"starts": 173, "forms": 45, "paths": 701}, "r²SCAN": {"forms": 13, "paths": 8, "further_tops_looked_at": 11}}, "forms": [{"form": "A", "Mg": {"height_A": 2.27, "neighbours_A": {"Cu": [2.59, 2.6, 2.62, 2.65, 2.67, 2.67, 2.68, 2.7, 2.71, 2.73, 2.74, 2.76, 2.76]}, "next_atom_beyond_those_A": 3.2, "Voronoi_volume_A3": 13.3, "from_the_nearest_Cu_site_A": 0.1, "Bader_charge_e": 1.6}, "Cu_atom_farthest_off_a_site": {"height_A": 0.13, "neighbours_A": {"Cu": [2.24, 2.28, 2.31, 2.31, 2.32, 2.35, 2.37, 2.42]}, "next_atom_beyond_those_A": 3.04, "Voronoi_volume_A3": 10.7, "from_the_nearest_Cu_site_A": 1.94}, "Mg_to_that_A": 3.2, "host_atoms_well_off_their_sites": 1, "over_the_lowest_form_eV": {"r²SCAN": 0.0}}, {"form": "B", "Mg": {"height_A": 0.05, "neighbours_A": {"Cu": [2.42, 2.57, 2.59, 2.62, 2.62, 2.63, 2.67, 2.75, 2.83, 2.88, 2.98, 3.05]}, "next_atom_beyond_those_A": 3.27, "Voronoi_volume_A3": 14.2, "from_the_nearest_Cu_site_A": 0.28, "Bader_charge_e": 1.58}, "Cu_atom_farthest_off_a_site": {"height_A": 0.08, "neighbours_A": {"Cu": [2.23, 2.27, 2.29, 2.3, 2.34, 2.34, 2.39, 2.43]}, "next_atom_beyond_those_A": 2.86, "Voronoi_volume_A3": 10.6, "from_the_nearest_Cu_site_A": 1.91}, "Mg_to_that_A": 4.27, "host_atoms_well_off_their_sites": 1, "over_the_lowest_form_eV": {"r²SCAN": 0.08}}, {"form": "C", "Mg": {"height_A": 1.42, "neighbours_A": {"Cu": [2.46, 2.53, 2.54, 2.6, 2.63, 2.65, 2.66, 2.76, 2.81, 2.81, 2.86]}, "next_atom_beyond_those_A": 3.17, "Voronoi_volume_A3": 14.0, "from_the_nearest_Cu_site_A": 0.33, "Bader_charge_e": 1.58}, "Cu_atom_farthest_off_a_site": {"height_A": 0.11, "neighbours_A": {"Cu": [2.25, 2.26, 2.29, 2.3, 2.31, 2.38, 2.39, 2.45, 2.81, 2.83]}, "next_atom_beyond_those_A": 3.34, "Voronoi_volume_A3": 10.5, "from_the_nearest_Cu_site_A": 1.89}, "Mg_to_that_A": 6.13, "host_atoms_well_off_their_sites": 1, "over_the_lowest_form_eV": {"r²SCAN": 0.18}}, {"form": "D", "Mg": {"height_A": 1.58, "neighbours_A": {"Cu": [2.51, 2.53, 2.56, 2.56, 2.62, 2.62, 2.67, 2.69, 2.74, 2.75, 2.77]}, "next_atom_beyond_those_A": 3.09, "Voronoi_volume_A3": 13.6, "from_the_nearest_Cu_site_A": 0.24, "Bader_charge_e": 1.59}, "Cu_atom_farthest_off_a_site": {"height_A": 0.04, "neighbours_A": {"Cu": [2.23, 2.24, 2.28, 2.31, 2.35, 2.5, 2.5, 2.67, 2.68], "Mg": [2.53]}, "next_atom_beyond_those_A": 3.5, "Voronoi_volume_A3": 10.8, "from_the_nearest_Cu_site_A": 1.82}, "Mg_to_that_A": 2.53, "host_atoms_well_off_their_sites": 1, "over_the_lowest_form_eV": {"r²SCAN": 0.3}}, {"form": "E", "Mg": {"height_A": 0.88, "neighbours_A": {"Cu": [2.48, 2.53, 2.53, 2.54, 2.56, 2.59, 2.6, 2.67, 2.68, 2.7]}, "next_atom_beyond_those_A": 3.05, "Voronoi_volume_A3": 13.3, "from_the_nearest_Cu_site_A": 0.14, "Bader_charge_e": 1.58}, "Cu_atom_farthest_off_a_site": {"height_A": 0.04, "neighbours_A": {"Cu": [2.24, 2.25, 2.32, 2.33, 2.36, 2.4, 2.44, 2.56, 2.61]}, "next_atom_beyond_those_A": 2.96, "Voronoi_volume_A3": 10.9, "from_the_nearest_Cu_site_A": 1.82}, "Mg_to_that_A": 4.39, "host_atoms_well_off_their_sites": 2, "over_the_lowest_form_eV": {"r²SCAN": 0.4}}, {"form": "F", "Mg": {"height_A": 0.29, "neighbours_A": {"Cu": [2.36, 2.36, 2.36, 2.37, 2.48, 2.48, 2.49, 2.49]}, "next_atom_beyond_those_A": 3.01, "Voronoi_volume_A3": 12.1, "from_the_nearest_Cu_site_A": 1.88, "Bader_charge_e": 1.55}, "over_the_lowest_form_eV": {"r²SCAN": 1.04}}], "main_hops": [{"hop": 1, "between_forms": ["D", "D"], "atoms_that_move_A": [["Cu", 2.32], ["Cu", 2.32], ["Mg", 2.17]], "Mg_at_the_top": {"height_A": 1.71, "neighbours_A": {"Cu": [2.44, 2.48, 2.51, 2.51, 2.55, 2.69, 2.7, 2.73, 2.74]}, "next_atom_beyond_those_A": 3.2, "Voronoi_volume_A3": 14.0, "Bader_charge_e": 1.57}, "top_over_its_two_ends_eV": {"r²SCAN": [0.43, 0.43]}, "top_over_the_lowest_form_eV": {"r²SCAN": 0.73}}, {"hop": 2, "between_forms": ["C", "C"], "atoms_that_move_A": [["Cu", 3.16]], "Cu_at_the_top": {"height_A": 0.0, "neighbours_A": {"Cu": [2.2, 2.21, 2.22, 2.34, 2.35, 2.4, 2.41]}, "next_atom_beyond_those_A": 2.96, "Voronoi_volume_A3": 11.2, "Bader_charge_e": -0.07}, "top_over_its_two_ends_eV": {"r²SCAN": [0.61, 0.61]}, "top_over_the_lowest_form_eV": {"r²SCAN": 0.79}}, {"hop": 3, "between_forms": ["E", "F"], "atoms_that_move_A": [["Cu", 2.33], ["Cu", 2.29], ["Mg", 2.04], ["Cu", 1.15], ["Cu", 0.87]], "Mg_at_the_top": {"height_A": 0.04, "neighbours_A": {"Cu": [2.33, 2.34, 2.47, 2.49, 2.5, 2.5, 2.56, 2.63, 2.73, 2.8]}, "next_atom_beyond_those_A": 3.49, "Voronoi_volume_A3": 12.4, "Bader_charge_e": 1.55}, "top_over_its_two_ends_eV": {"r²SCAN": [0.86, 0.22]}, "top_over_the_lowest_form_eV": {"r²SCAN": 1.26}}], "lowest_route_along_[1-10]": {"hops_in_a_repeat": 4, "repeat_A": {"[1-10]": 2.53, "[11-6]": 0.0}, "highest_hop": 2, "migration_barrier_eV": {"r²SCAN": 0.79, "PBEsol": 0.78, "RPBE": 0.67}}, "lowest_route_along_[11-6]": {"hops_in_a_repeat": 12, "repeat_A": {"[1-10]": 5.06, "[11-6]": 11.02}, "highest_hop": 3, "migration_barrier_eV": {"r²SCAN": 1.26, "PBEsol": 1.24, "RPBE": 1.09}}}], "result": {"in the perfect crystal": {"carried_in_r²SCAN_by": "Mg in place of Cu, with one Cu vacancy", "activation_energy_eV": {"r²SCAN": 1.79, "PBEsol": 1.88, "RPBE": 1.54}}, "along [1-10]": {"carried_in_r²SCAN_by": "Mg in place of Cu, with one Cu vacancy", "activation_energy_eV": {"r²SCAN": 1.01, "PBEsol": 1.05, "RPBE": 0.84}}, "along [11-6]": {"carried_in_r²SCAN_by": "Mg in place of Cu, with one Cu vacancy", "activation_energy_eV": {"r²SCAN": 1.4, "PBEsol": 1.47, "RPBE": 1.18}}, "segregation_energy_eV_negative_if_bound": {"r²SCAN": -0.35, "PBEsol": -0.37, "RPBE": -0.3}, "easiest_top_over_the_lowest_state_in_the_perfect_crystal_eV": {"r²SCAN": 0.66, "PBEsol": 0.68, "RPBE": 0.54}, "easiest_direction_less_the_perfect_crystal_eV": {"r²SCAN": -0.78, "PBEsol": -0.83, "RPBE": -0.7}, "agreement": "The methods agree on the sign. In r²SCAN, PBEsol and RPBE the activation energy is lower along the boundary. They span 0.13 eV, or 16% of the largest.", "with_the_segregation_energy_counted": {"about": "That difference plus the segregation energy is the change in the activation energy of the flux of Mg, while it's dilute and in equilibrium with the perfect crystal. A strongly bound one soon fills its sites, and then gains less.", "easiest_direction_less_the_perfect_crystal_eV": {"r²SCAN": -1.13, "PBEsol": -1.2, "RPBE": -1.0}, "agreement": "The methods agree on the sign. In r²SCAN, PBEsol and RPBE that flux has a lower activation energy along the boundary. They span 0.20 eV, or 17% of the largest."}, "log10_rates": {"about": "The common logarithm of (kT/h) exp(−E/kT), per second, with that activation energy as E. The prefactor is assumed, and entropies and correlation are left out, so it may be off by a few powers of ten.", "at_100_C": {"easiest direction": {"r²SCAN": -0.8, "PBEsol": -1.3, "RPBE": 1.5, "spread": 2.8}, "perfect crystal": {"r²SCAN": -11.3, "PBEsol": -12.5, "RPBE": -7.9, "spread": 4.6}}, "at_400_C": {"easiest direction": {"r²SCAN": 5.6, "PBEsol": 5.3, "RPBE": 6.9, "spread": 1.6}, "perfect crystal": {"r²SCAN": -0.3, "PBEsol": -0.9, "RPBE": 1.6, "spread": 2.5}}}}, "structures": {"of": "Mg in place of Cu, with one Cu vacancy, at the boundary, relaxed in r²SCAN", "cell_A": [[10.1135, 0.0, 0.0], [5.0567, 11.0209, 0.0], [0.0, 0.0, 23.4153]], "boundary_at_z_A": 11.71, "symbols": "Cu Cu Cu Cu Cu Cu Cu Cu Cu Cu Cu Cu Cu Cu Cu Cu Cu Cu Cu Cu Cu Cu Cu Cu Cu Cu Cu Cu Cu Cu Cu Cu Cu Cu Cu Cu Cu Cu Cu Cu Cu Cu Cu Cu Cu Cu Cu Cu Cu Cu Cu Cu Cu Cu Cu Cu Cu Cu Cu Cu Cu Cu Cu Cu Cu Cu Cu Cu Cu Cu Cu Cu Cu Cu Cu Cu Cu Cu Cu Cu Cu Cu Cu Cu Cu Cu Cu Cu Cu Cu Cu Cu Cu Cu Cu Cu Cu Cu Cu Cu Cu Cu Cu Cu Cu Cu Cu Cu Cu Cu Cu Cu Cu Cu Cu Cu Cu Cu Cu Cu Cu Cu Cu Cu Cu Cu Cu Cu Cu Cu Cu Cu Cu Cu Cu Cu Cu Cu Cu Cu Cu Cu Cu Cu Cu Cu Cu Cu Cu Cu Cu Cu Cu Cu Cu Cu Cu Cu Cu Cu Cu Cu Cu Cu Cu Cu Cu Cu Cu Cu Cu Cu Cu Cu Cu Cu Cu Cu Cu Cu Cu Cu Cu Cu Cu Cu Cu Cu Cu Cu Cu Cu Cu Cu Cu Cu Cu Cu Cu Cu Cu Cu Cu Cu Cu Cu Cu Cu Cu Cu Cu Cu Cu Cu Cu Cu Cu Cu Cu Cu Cu Cu Mg", "lowest_form_A": [[1.26, 10.59, 0.04], [1.26, 7.37, 0.92], [0.0, 1.46, 1.1], [1.26, 3.48, 1.74], [0.0, 9.27, 1.76], [0.0, 3.76, 21.65], [1.26, 8.99, 21.68], [0.0, 6.97, 22.31], [1.26, 1.86, 22.49], [1.26, 5.08, 23.37], [3.79, 10.59, 0.04], [3.79, 7.37, 0.92], [2.53, 1.46, 1.1], [3.79, 3.48, 1.74], [2.53, 9.27, 1.76], [2.53, 3.76, 21.65], [3.79, 8.99, 21.68], [2.53, 6.97, 22.31], [3.79, 1.86, 22.49], [3.79, 5.08, 23.37], [6.32, 10.59, 0.04], [6.32, 7.37, 0.92], [5.06, 1.46, 1.1], [6.32, 3.48, 1.74], [5.06, 9.27, 1.76], [5.06, 3.76, 21.65], [6.32, 8.99, 21.68], [5.06, 6.97, 22.31], [6.32, 1.86, 22.49], [6.32, 5.08, 23.37], [8.85, 10.59, 0.04], [8.85, 7.37, 0.92], [7.58, 1.46, 1.1], [8.85, 3.48, 1.74], [7.58, 9.27, 1.76], [7.58, 3.76, 21.65], [8.85, 8.99, 21.68], [7.58, 6.97, 22.31], [8.85, 1.86, 22.49], [8.85, 5.08, 23.37], [0.0, 5.63, 2.31], [1.26, 0.13, 2.72], [1.26, 7.69, 3.34], [0.0, 2.16, 3.49], [1.26, 4.24, 4.12], [-0.0, 9.68, 4.28], [0.0, 6.25, 4.93], [1.26, 0.69, 5.15], [0.0, 2.75, 5.86], [1.26, 8.25, 5.86], [1.26, 4.8, 6.58], [-0.0, 10.26, 6.78], [0.0, 6.82, 7.44], [1.26, 1.26, 7.64], [0.01, 3.33, 8.25], [1.26, 8.82, 8.37], [1.26, 5.37, 9.03], [0.01, 10.89, 9.37], [-0.01, 7.27, 9.96], [0.02, 3.97, 10.61], [1.26, 9.17, 10.79], [1.26, 5.92, 11.65], [0.02, -1.38, 12.79], [1.27, 3.69, 12.69], [-0.01, 9.58, 12.8], [1.26, 7.54, 13.41], [0.01, 1.73, 13.49], [-0.01, 5.41, 14.02], [1.26, 10.88, 14.43], [1.26, 3.32, 15.07], [0.0, 8.85, 15.18], [1.26, 6.78, 15.82], [-0.0, 1.33, 16.01], [-0.0, 4.77, 16.63], [1.26, 10.32, 16.85], [0.0, 8.26, 17.56], [1.26, 2.76, 17.57], [1.26, 6.21, 18.27], [-0.0, 0.75, 18.5], [-0.0, 4.19, 19.13], [1.26, 9.76, 19.3], [-0.0, 7.67, 19.93], [1.26, 2.19, 20.08], [1.26, 5.64, 20.7], [-0.0, 0.12, 21.1], [2.53, 5.63, 2.31], [3.79, 0.13, 2.71], [3.79, 7.69, 3.34], [2.53, 2.16, 3.49], [3.79, 4.24, 4.12], [2.53, 9.68, 4.28], [2.52, 6.25, 4.93], [3.79, 0.69, 5.13], [2.52, 2.75, 5.86], [3.79, 8.25, 5.86], [3.79, 4.81, 6.58], [2.53, 10.26, 6.78], [2.52, 6.82, 7.44], [3.79, 1.27, 7.56], [2.51, 3.33, 8.25], [3.78, 8.8, 8.36], [3.78, 5.37, 9.03], [2.51, 10.89, 9.37], [2.53, 7.27, 9.96], [3.79, 1.99, 9.92], [2.5, 3.97, 10.61], [3.79, 9.19, 10.78], [3.78, 5.9, 11.66], [3.8, 0.45, 11.74], [3.78, 3.63, 12.64], [2.53, 9.58, 12.81], [3.8, 7.56, 13.4], [2.52, 1.73, 13.49], [2.54, 5.41, 14.02], [3.79, 10.89, 14.43], [3.79, 3.33, 15.05], [2.53, 8.85, 15.18], [3.8, 6.78, 15.8], [2.53, 1.33, 16.01], [2.53, 4.77, 16.63], [3.79, 10.32, 16.85], [2.53, 8.26, 17.56], [3.79, 2.76, 17.56], [3.79, 6.21, 18.26], [2.53, 0.75, 18.5], [2.53, 4.19, 19.13], [3.79, 9.76, 19.3], [2.53, 7.67, 19.93], [3.79, 2.19, 20.08], [3.79, 5.64, 20.7], [2.53, 0.12, 21.1], [5.06, 5.63, 2.31], [6.32, 0.13, 2.72], [6.32, 7.69, 3.34], [5.06, 2.16, 3.48], [6.32, 4.25, 4.11], [5.06, 9.69, 4.28], [5.05, 6.25, 4.93], [6.32, 0.69, 5.14], [5.06, 2.76, 5.84], [6.32, 8.24, 5.86], [6.32, 4.82, 6.57], [5.05, 10.26, 6.77], [5.05, 6.82, 7.45], [6.32, 1.26, 7.57], [5.05, 3.36, 8.22], [6.32, 8.81, 8.36], [6.32, 5.38, 9.03], [5.01, 10.85, 9.28], [5.06, 7.28, 9.98], [6.32, 2.01, 9.95], [5.04, 4.0, 10.61], [6.31, 9.3, 10.75], [6.32, 5.9, 11.66], [6.32, 0.45, 11.75], [6.32, 3.63, 12.63], [6.32, 7.57, 13.39], [5.06, 1.74, 13.49], [5.06, 5.4, 13.99], [6.32, 10.89, 14.46], [6.32, 3.32, 15.05], [5.06, 8.86, 15.17], [6.32, 6.78, 15.79], [5.06, 1.33, 16.0], [5.06, 4.77, 16.62], [6.32, 10.32, 16.87], [5.06, 8.26, 17.55], [6.32, 2.76, 17.56], [6.32, 6.21, 18.26], [5.06, 0.75, 18.49], [5.06, 4.19, 19.13], [6.32, 9.76, 19.3], [5.06, 7.67, 19.92], [6.32, 2.19, 20.07], [6.32, 5.64, 20.7], [5.06, 0.12, 21.1], [7.59, 5.63, 2.31], [8.85, 0.13, 2.72], [8.85, 7.69, 3.34], [7.58, 2.16, 3.48], [8.85, 4.24, 4.12], [7.58, 9.69, 4.28], [7.58, 6.25, 4.93], [8.85, 0.69, 5.13], [7.58, 2.76, 5.84], [8.85, 8.25, 5.86], [8.85, 4.81, 6.58], [7.58, 10.26, 6.77], [7.59, 6.82, 7.45], [8.84, 1.27, 7.56], [7.58, 3.36, 8.22], [8.86, 8.8, 8.36], [8.85, 5.37, 9.03], [7.62, 10.85, 9.28], [7.57, 7.28, 9.98], [8.85, 1.99, 9.92], [7.59, 4.0, 10.61], [8.84, 9.19, 10.78], [8.85, 5.9, 11.66], [8.85, 0.45, 11.74], [8.86, 3.63, 12.64], [7.56, 9.64, 12.78], [8.83, 7.56, 13.4], [7.59, 1.74, 13.49], [7.58, 5.4, 13.99], [8.85, 10.89, 14.43], [8.85, 3.33, 15.05], [7.58, 8.86, 15.17], [8.84, 6.78, 15.8], [7.58, 1.33, 16.0], [7.58, 4.77, 16.62], [8.85, 10.32, 16.85], [7.58, 8.26, 17.55], [8.85, 2.76, 17.56], [8.85, 6.21, 18.26], [7.58, 0.75, 18.49], [7.58, 4.19, 19.13], [8.85, 9.76, 19.3], [7.58, 7.67, 19.92], [8.85, 2.19, 20.08], [8.85, 5.64, 20.7], [7.58, 0.12, 21.1], [1.26, 1.45, 11.02]], "top_of_the_easiest_route_A": [[1.26, 10.59, 0.04], [1.26, 7.37, 0.92], [0.0, 1.46, 1.1], [1.26, 3.48, 1.74], [0.0, 9.27, 1.76], [0.0, 3.76, 21.65], [1.26, 8.99, 21.68], [0.0, 6.97, 22.31], [1.26, 1.86, 22.49], [1.26, 5.08, 23.37], [3.79, 10.59, 0.04], [3.79, 7.37, 0.92], [2.53, 1.46, 1.1], [3.79, 3.48, 1.74], [2.53, 9.27, 1.76], [2.53, 3.76, 21.65], [3.79, 8.99, 21.68], [2.53, 6.97, 22.31], [3.79, 1.86, 22.49], [3.79, 5.08, 23.37], [6.32, 10.59, 0.04], [6.32, 7.37, 0.92], [5.06, 1.46, 1.1], [6.32, 3.48, 1.74], [5.06, 9.27, 1.76], [5.06, 3.76, 21.65], [6.32, 8.99, 21.68], [5.06, 6.97, 22.31], [6.32, 1.86, 22.49], [6.32, 5.08, 23.37], [8.85, 10.59, 0.04], [8.85, 7.37, 0.92], [7.58, 1.46, 1.1], [8.85, 3.48, 1.74], [7.58, 9.27, 1.76], [7.58, 3.76, 21.65], [8.85, 8.99, 21.68], [7.58, 6.97, 22.31], [8.85, 1.86, 22.49], [8.85, 5.08, 23.37], [0.0, 5.63, 2.32], [1.27, 0.14, 2.71], [1.27, 7.7, 3.34], [0.0, 2.17, 3.49], [1.27, 4.25, 4.13], [0.01, 9.7, 4.28], [0.02, 6.26, 4.93], [1.28, 0.71, 5.14], [0.02, 2.76, 5.88], [1.28, 8.28, 5.85], [1.28, 4.82, 6.58], [0.02, 10.29, 6.78], [0.02, 6.84, 7.42], [1.29, 1.3, 7.6], [0.02, 3.35, 8.28], [1.29, 8.83, 8.36], [1.29, 5.4, 9.01], [0.03, 10.91, 9.37], [0.03, 7.28, 9.94], [-0.02, 4.08, 10.62], [1.27, 9.2, 10.76], [1.31, 5.98, 11.68], [0.33, 0.2, 11.86], [1.25, 3.71, 12.64], [-0.02, 9.59, 12.78], [1.19, 7.53, 13.47], [-0.05, 1.82, 13.5], [-0.03, 5.4, 14.05], [1.27, 10.87, 14.39], [1.24, 3.3, 15.06], [-0.03, 8.88, 15.19], [1.25, 6.77, 15.84], [-0.03, 1.29, 15.97], [-0.02, 4.75, 16.63], [1.24, 10.32, 16.85], [-0.02, 8.26, 17.56], [1.24, 2.73, 17.55], [1.25, 6.19, 18.27], [-0.02, 0.74, 18.49], [-0.01, 4.17, 19.13], [1.25, 9.75, 19.3], [-0.01, 7.66, 19.93], [1.25, 2.18, 20.07], [1.26, 5.64, 20.7], [-0.0, 0.12, 21.1], [2.53, 5.63, 2.32], [3.8, 0.13, 2.71], [3.8, 7.7, 3.34], [2.53, 2.17, 3.48], [3.8, 4.26, 4.12], [2.54, 9.7, 4.28], [2.54, 6.27, 4.93], [3.81, 0.71, 5.14], [2.55, 2.77, 5.86], [3.81, 8.28, 5.86], [3.81, 4.83, 6.58], [2.55, 10.3, 6.78], [2.55, 6.85, 7.44], [3.82, 1.3, 7.57], [2.55, 3.37, 8.26], [3.81, 8.85, 8.36], [3.84, 5.43, 9.01], [2.52, 10.95, 9.32], [2.59, 7.32, 9.99], [3.91, 2.05, 9.94], [2.57, 4.13, 10.61], [3.87, 5.94, 11.7], [3.7, 0.42, 11.69], [3.77, 3.6, 12.61], [2.52, 9.49, 12.79], [3.67, 7.4, 13.56], [2.43, 1.69, 13.37], [2.49, 5.32, 14.08], [3.8, 10.84, 14.35], [3.76, 3.25, 15.02], [2.5, 8.86, 15.2], [3.77, 6.74, 15.89], [2.48, 1.29, 15.95], [2.51, 4.73, 16.64], [3.77, 10.31, 16.84], [2.51, 8.26, 17.57], [3.77, 2.71, 17.55], [3.78, 6.18, 18.29], [2.51, 0.74, 18.49], [2.52, 4.16, 19.13], [3.78, 9.75, 19.3], [2.52, 7.66, 19.94], [3.78, 2.18, 20.07], [3.79, 5.63, 20.7], [2.52, 0.12, 21.1], [5.06, 5.63, 2.31], [6.32, 0.13, 2.71], [6.33, 7.7, 3.34], [5.06, 2.16, 3.48], [6.33, 4.26, 4.12], [5.06, 9.71, 4.28], [5.07, 6.26, 4.93], [6.33, 0.71, 5.14], [5.07, 2.78, 5.84], [6.34, 8.27, 5.84], [6.34, 4.84, 6.57], [5.08, 10.3, 6.77], [5.08, 6.86, 7.44], [6.34, 1.3, 7.57], [5.1, 3.39, 8.22], [6.35, 8.83, 8.33], [6.35, 5.42, 9.02], [5.06, 10.93, 9.28], [5.08, 7.34, 10.01], [6.39, 2.04, 9.94], [5.09, 4.06, 10.6], [6.34, 9.31, 10.71], [6.37, 5.92, 11.66], [6.4, 0.42, 11.71], [6.32, 3.62, 12.63], [5.0, 9.18, 12.83], [6.34, 7.4, 13.53], [5.03, 1.69, 13.42], [5.03, 5.31, 14.05], [6.24, 10.84, 14.36], [6.3, 3.26, 15.04], [5.02, 8.81, 15.22], [6.29, 6.75, 15.88], [5.03, 1.28, 15.96], [5.03, 4.71, 16.63], [6.3, 10.31, 16.84], [5.04, 8.26, 17.59], [6.31, 2.72, 17.55], [6.3, 6.18, 18.29], [5.04, 0.73, 18.49], [5.04, 4.16, 19.13], [6.31, 9.75, 19.3], [5.05, 7.66, 19.94], [6.31, 2.17, 20.07], [6.32, 5.63, 20.7], [5.05, 0.12, 21.1], [7.59, 5.63, 2.31], [8.85, 0.14, 2.72], [8.86, 7.7, 3.34], [7.59, 2.16, 3.49], [8.86, 4.25, 4.12], [7.6, 9.7, 4.28], [7.6, 6.26, 4.92], [8.86, 0.71, 5.15], [7.6, 2.77, 5.86], [8.87, 8.27, 5.84], [8.87, 4.82, 6.58], [7.61, 10.28, 6.76], [7.61, 6.84, 7.42], [8.87, 1.31, 7.62], [7.63, 3.37, 8.24], [8.88, 8.82, 8.34], [8.86, 5.41, 9.0], [7.66, 10.87, 9.27], [7.59, 7.3, 9.95], [8.69, 1.71, 10.95], [7.62, 4.02, 10.6], [8.86, 9.18, 10.76], [8.87, 5.98, 11.66], [8.86, -1.62, 10.75], [8.83, 3.71, 12.66], [7.5, 9.54, 12.77], [8.81, 7.55, 13.45], [7.6, 1.72, 13.41], [7.57, 5.35, 14.08], [8.79, 10.87, 14.38], [8.82, 3.31, 15.07], [7.55, 8.86, 15.18], [8.82, 6.78, 15.83], [7.58, 1.29, 15.95], [7.56, 4.74, 16.64], [8.82, 10.32, 16.84], [7.56, 8.26, 17.56], [8.83, 2.73, 17.56], [8.83, 6.19, 18.27], [7.57, 0.74, 18.49], [7.57, 4.17, 19.13], [8.84, 9.75, 19.3], [7.58, 7.66, 19.93], [8.84, 2.18, 20.08], [8.85, 5.64, 20.69], [7.58, 0.12, 21.1], [1.35, 1.91, 10.38]]}, "notes_on_the_results": {"doubts": ["For Mg as an interstitial, or on a site beside an interstitial Cu atom, at the boundary: in this narrow cell it can travel through its periodic image, by a closed row of displaced atoms or by leaving a part of itself behind, which is no lone defect's route. Such forms, and the hops whose proposed paths do so, were set aside. ", "For Mg as an interstitial, or on a site beside an interstitial Cu atom, at the boundary: its highest hop along [11-6] moves 5 atoms at once, by 8.7 Å in all, in a cell only 10.1 Å wide, so its barrier may depend on that width."]}, "run_times": ["search for forms and paths on the learned potential PET-MAD, 25 runs (107 to 225 atoms): 1 to 4,138 s each on 8 vCPUs (AMD EPYC, AMD EPYC 9755).", "search for forms and paths on the learned potential PET-MAD, 3 runs (223 to 225 atoms): 4,467 to 9,797 s each on 16 vCPUs (AMD EPYC 9755).", "force constants on the learned potential PET-MAD, from which DFT's optimiser starts, 30 runs (223 to 225 atoms): 90 to 457 s each on 8 vCPUs (AMD EPYC 9755).", "r²SCAN relaxations of forms, paths and saddles in the DFT code, 36 runs (223 to 225 atoms): 12 to 176 s each on one H100.", "r²SCAN single point, with a search for lower electronic states, in the DFT code, 29 runs (107 to 225 atoms): 37 to 91 s each on one H100.", "PBEsol stresses of the perfect crystal, for its lattice, in the DFT code (1 atoms): 4 s on 16 vCPUs (AMD EPYC).", "PBEsol single point, with a search for lower electronic states, in the DFT code, 10 runs (223 to 225 atoms): 36 to 56 s each on one H100.", "RPBE stresses of the perfect crystal, for its lattice, in the DFT code (1 atoms): 5 s on 16 vCPUs (AMD EPYC).", "RPBE single point, with a search for lower electronic states, in the DFT code, 10 runs (223 to 225 atoms): 34 to 70 s each on one H100.", "r²SCAN single point, with a search for lower electronic states, in the DFT code (224 atoms): 56 s on one H200.", "PBEsol single point, with a search for lower electronic states, in the DFT code (224 atoms): 35 s on one H200.", "RPBE single point, with a search for lower electronic states, in the DFT code (224 atoms): 37 s on one H200.", "r²SCAN relaxations of forms, paths and saddles in the DFT code, 5 runs (107 to 108 atoms): 139 to 314 s each on 8 vCPUs (AMD EPYC, AMD EPYC 9755, Intel Xeon).", "PBEsol single point, with a search for lower electronic states, in the DFT code, 4 runs (107 to 108 atoms): 311 to 747 s each on 8 vCPUs (AMD EPYC, AMD EPYC 9755).", "RPBE single point, with a search for lower electronic states, in the DFT code, 4 runs (107 to 108 atoms): 339 to 674 s each on 8 vCPUs (AMD EPYC, AMD EPYC 9755).", "r²SCAN single point, with a search for lower electronic states, in the DFT code (108 atoms): 371 s on 16 vCPUs (AMD EPYC)."]}